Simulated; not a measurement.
{"fragment": "SiH4", "formula": "SiH4", "covered_by": "(Cp)*, 3 in the cell, or 1.9 a nm²", "abbreviations": {"Cp": "cyclopentadienyl, C5H5"}, "face": "CoSi(100)", "about": "Part of a network of reactions for the thermal atomic layer deposition of CoSi on itself. The slab was cut from the crystal at rev-vdW-DF2's lattice (a = 4.419 Å), and is 7.5 Å thick, with its lowest 50% of atoms held and Co and Si outermost. In rev-vdW-DF2 it had the lowest surface energy, by only 1 to 3%, of 29 endings of 6 low-index faces that aren't polar, each in its smallest cell, at chemical potentials midway between those of the film's equilibria with its two neighbouring solids. In rev-vdW-DF2's tests of this slab with Cl, CO and an adatom, a finer k-mesh than the energies' moved an energy of adsorption by up to 0.008 eV (0.5%), a wider cell (where the site was the same) by 0.005 eV (0.3%), and more held layers by 0.01 eV (0.7%), where the percentages are of those energies' mean size. The clean slab has no moment in rev-vdW-DF2, but r²SCAN+rVV10 has a magnetic state that is 20 meV an atom lower, which isn't used.", "method": "Plane-wave PAW DFT in our DFT code. rev-vdW-DF2 made the structures and vibrations, from starts that learned potentials proposed, and r²SCAN+rVV10, optB88-vdW and RPBE are single points on those structures. optB88-vdW is close kin to rev-vdW-DF2, so their agreement shows little. RPBE has no dispersion, so it binds large fragments too weakly, to the slab and to each other. A star marks what is adsorbed. Energies are electronic, with no zero-point energy unless they say so. PET-MAD ran with D3 dispersion. The slab is Co64Si64, with its lowest 64 atoms held, in a cell of 1.56 nm² by 27.5 Å, with a dipole correction. Its k-mesh is 2×2 shifted for structures and 2×2 shifted for energies, which are extrapolated from a Gaussian smearing of 0.2 eV. Each energy had a search for lower electronic states. rev-vdW-DF2's also tested for a magnet, and the other methods have spin only where it found one. In a bond or a structure the slab's atoms are marked (s) and the layer's (l), and z is from the slab's highest atom under the layer alone. Atoms count as bonded within 1.22 times the sum of their covalent radii plus 0.1 Å, and hollows of different stacking aren't told apart. Wavenumbers are with the slab held still, so by the reduced mass the stretch of a bond to one of its atoms is too low, by up to about half where that atom is much the lighter. The layer is held still too, so the stretch of a heavy atom's bond to one of its light atoms can be several times too low. The layer's copies are spectators, and whatever the equation names is added to them. Every structure has that same count, which stay whole on the slab but are arranged anew, and its energy is taken against the layer alone, as its own search arranged it, which needn't be the lowest way. What is added can squeeze the spectators into the rest of a small cell, which can cost more than on a wide face at this coverage. Only a metal atom that is added, bare or in a complex, may bond to spectators, and not if one of its ligands is their like. Any other bond to one counts as another species, and so as another step. Whether such a layer would form, or last at a process's temperature, isn't tested here.", "the_layer_alone_in_rev-vdW-DF2": {"copies_by_their_bonds": {"C to 1 Co (×2); C to 1 Si": 3}}, "known_errors": ["Against 9 binding energies of H, O and small molecules on Ru, Rh and Ir, derived from measurements, the mean absolute error was 0.33 eV (29% of the mean size) in rev-vdW-DF2, 0.49 (43%) in r²SCAN+rVV10, 0.33 (29%) in optB88-vdW and 0.29 (25%) in RPBE. In rev-vdW-DF2, all of them were too strong. RPBE's error is mostly that of NH₃ and two alkanes, which it binds too weakly or not at all. In rev-vdW-DF2, 7 differences between them of over 0.2 eV (0.61 on average) were 25% off, and 100% had the right sign. So rev-vdW-DF2 missed our pass mark (0.2 eV and 25%, with differences under 50% off and 85% right in sign). Trends between faces are barely tested. No measured case had a halogen, a precursor or a large ligand, or was on Mo or a compound.", "That check is of clean faces. Among spectators only two values were checked, water's binding among O on Ru and CO's barrier to burning among O on Rh (with 0.44 of a layer, against the measured 0.5), and the mean absolute error was 0.18 eV (20% of the mean size) in rev-vdW-DF2, 0.33 (37%) in r²SCAN+rVV10, 0.18 (21%) in optB88-vdW and 0.27 (30%) in RPBE. These are too few for a pass.", "A lower arrangement may exist. A fragment that is no step's reactant has seldom had such a start.", "Of 161 random states and tops on covered faces, a search twice as long from another seed found one lower by over 0.1 eV for 29 (18%), by 1.12 eV at most, and only a higher one for 25. It found one for 1 of the 2 that had none.", "In 14 random cases with no spin in the narrower cells, VASP's r²SCAN+rVV10 gave the saddles' heights over their two ends within 0.008 eV of this program's on average (1.0% of their mean size), and 0.04 eV at worst."], "search": "The learned potential PET-MAD relaxed 56 starts, and then 32 changes to the lowest. The starts brought the free molecule down onto the layer or into a hole in it, or took its poses from the clean face, so a lower form may lie behind a barrier. Some were set aside, as it broke up (2 starts). Another learned potential relaxed the lowest again. DFT relaxed 5 of the proposed structures.", "reaction": "SiH4(g) → SiH4*", "its_energy_eV": {"covered": {"rev-vdW-DF2": -1.15, "r²SCAN+rVV10": -1.34, "optB88-vdW": -1.1, "RPBE": -0.59, "range": "0.75 eV, 72% of their mean size (0.24 eV without RPBE)", "signs": "agree"}}, "entrance": "PET-MAD pressed the molecule through the layer onto the slab and lifted it off in several ways, and DFT relaxed only the highest point of the lowest one or two, with the height of its centre held and springs that keep its bonds from stretching far, which can raise it. A point whose layer then moved by over 0.8 Å is passed over, so the easiest way in may be lower. It lay 4.1 Å from the slab, and at -0.18 eV against the free molecule in rev-vdW-DF2. So no clear barrier over the gas was seen, but the potential may hide one further in.", "in_rev-vdW-DF2": {"bonded": "Si to 1 Co; H to 1 Co", "bonds_to_the_slab_Å": {"Si1–Co(s)": [2.31], "H2–Co(s)": [1.51]}, "own_bonds_Å": {"Si1–H2": 1.85, "Si1–H3": 1.51, "Si1–H4": 1.51, "Si1–H5": 1.5}, "bader_charge_e": -0.1, "bader_charges_e": {"Si1": 2.16, "H2": -0.28, "H3": -0.66, "H4": -0.65, "H5": -0.66}, "work_function_eV": {"the_layer_alone": 4.33, "with_it": 4.47}, "wavenumbers_cm-1": "73 86 133 257 438 520 585 787 892 913 927 1865 2011 2071 2076", "to_the_nearest_spectators_Å": ["H2–H(l) 2.95", "H4–H(l) 3.18", "H5–H(l) 4.22"], "structure_Å": "Si1 0.00 0.00 2.15; H2 1.07 1.21 1.24; H3 -0.59 1.12 2.97; H4 -1.06 -1.08 2.19; H5 1.13 -0.55 2.98; Co(s) 0.54 0.58 -0.02; H(l) 3.78 1.00 2.39; H(l) -1.91 -4.12 2.55; H(l) 4.72 -2.75 2.69"}, "notes": ["So that value says nothing of the layer's effect, and isn't given."], "run_times": ["a search for a fragment's layers with the learned potential PET-MAD (228 atoms): 5,561 s on 16 vCPUs (AMD EPYC).", "anneals by molecular dynamics, and relaxations with a learned potential, and not DFT (158 atoms): 165 s on one shared H100.", "relaxations with a learned potential, and not DFT, 2 runs (158 to 163 atoms): 2 s each on one shared H100.", "rev-vdW-DF2 relaxation of a slab in our DFT code, 9 runs (158 to 163 atoms): 248 to 635 s each on 16 vCPUs (AMD EPYC, Intel Xeon).", "rev-vdW-DF2 single point on a slab in our DFT code, with a search for lower electronic states, 6 runs (158 to 163 atoms): 54 to 4,333 s each on 16 vCPUs (AMD EPYC, Intel Xeon).", "a search for a fragment's poses with the learned potential PET-MAD (133 atoms): 581 s on 16 vCPUs (AMD EPYC).", "a search for a fragment's poses among spectators with the learned potential PET-MAD (163 atoms): 1,773 s on 16 vCPUs (Intel Xeon).", "r²SCAN+rVV10 single point on a slab in our DFT code, with a search for lower electronic states, 3 runs (158 to 163 atoms): 223 to 983 s each on 16 vCPUs (AMD EPYC, Intel Xeon).", "optB88-vdW single point on a slab in our DFT code, with a search for lower electronic states, 3 runs (158 to 163 atoms): 72 to 318 s each on 16 vCPUs (AMD EPYC, Intel Xeon).", "RPBE single point on a slab in our DFT code, with a search for lower electronic states, 3 runs (158 to 163 atoms): 57 to 153 s each on 16 vCPUs (AMD EPYC, Intel Xeon).", "rev-vdW-DF2 force constants of an adsorbate by finite differences in our DFT code (163 atoms): 1,176 s on 16 vCPUs (Intel Xeon).", "rev-vdW-DF2 relaxation with a molecule's height held in our DFT code, with the learned potential PET-MAD choosing the steps, 2 runs (163 atoms): 167 to 390 s each on 16 vCPUs (AMD EPYC, Intel Xeon)."]}